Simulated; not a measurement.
{"material": "amorphous Zr₇₄B₁₇Si₉", "nominal_atomic_percent": {"B": 17.0, "Si": 9.0, "Zr": 74.0}, "how_its_cells_were_made": "The learned potential PET-MAD-S 1.6 cooled 6 melts of about 100 atoms (starting temperature 3800 to 4200 K) at 110 to 120 K/ps, with its pressure corrected to DFT's, to 45% of their starting temperature, and then to 300 K in a few ps. VASP, in r²SCAN at one k-point, without spin, then relaxed each glass's atoms and volume at 0 K. So fast a quench leaves more disorder than a real glass has, and the composition may really crystallise or unmix.", "cell": "Number 3 of 6. One cell's values scatter about the glass's.", "atoms_in_the_cell": {"B": 16, "Si": 9, "Zr": 72}, "structure": {"method": "A learned potential's quench, relaxed in r²SCAN by VASP.", "cubic_cell_side_angstrom": 12.39, "positions_angstrom": {"B": [[6.31, 2.55, 8.39], [0.33, 8.84, 0.09], [5.76, 1.91, 2.83], [5.41, 10.81, 4.08], [4.04, 10.45, 11.67], [0.55, 3.43, 3.1], [0.84, 11.25, 2.74], [1.38, 6.61, 2.6], [5.25, 11.1, 5.77], [7.51, 7.44, 1.02], [9.0, 11.92, 11.39], [10.67, 5.39, 12.32], [9.77, 0.37, 5.26], [8.45, 7.07, 4.12], [3.96, 8.77, 11.8], [8.37, 0.43, 0.35]], "Si": [[1.18, 3.47, 6.68], [4.72, 7.47, 7.57], [1.52, 1.39, 12.05], [4.79, 3.96, 0.51], [0.56, 11.86, 10.68], [1.7, 10.23, 5.73], [9.17, 7.96, 2.23], [9.14, 8.56, 9.15], [11.22, 0.66, 6.95]], "Zr": [[8.58, 10.39, 0.87], [3.27, 12.38, 10.32], [1.84, 11.06, 0.63], [2.1, 4.51, 1.57], [6.57, 12.12, 2.34], [7.02, 5.29, 11.53], [6.71, 9.46, 6.99], [7.94, 2.26, 3.97], [1.34, 8.92, 3.32], [9.17, 7.38, 6.64], [11.45, 2.49, 4.93], [1.9, 9.36, 10.48], [3.41, 5.27, 6.24], [2.97, 11.7, 3.72], [7.83, 10.74, 9.69], [6.93, 7.12, 9.09], [2.61, 2.85, 4.22], [3.81, 6.84, 10.34], [10.95, 10.01, 11.05], [5.04, 4.8, 8.63], [8.25, 5.45, 2.19], [0.46, 10.97, 8.08], [6.33, 8.85, 11.83], [11.64, 5.64, 6.89], [9.45, 3.52, 11.6], [0.21, 6.73, 11.08], [11.86, 11.57, 4.71], [8.52, 1.52, 7.09], [9.45, 9.64, 4.3], [10.96, 0.61, 0.03], [10.99, 3.16, 8.28], [3.63, 2.41, 7.85], [9.77, 10.7, 7.27], [4.75, 9.66, 9.4], [9.7, 0.44, 2.73], [10.57, 0.41, 9.56], [12.29, 3.61, 11.63], [0.99, 1.74, 9.15], [10.06, 5.85, 9.58], [11.83, 8.72, 5.9], [8.07, 4.25, 8.4], [6.42, 6.5, 5.56], [5.31, 4.17, 3.21], [0.92, 5.36, 4.49], [0.55, 1.2, 2.31], [1.55, 0.81, 6.09], [7.14, 2.47, 0.94], [6.69, 8.54, 3.19], [11.68, 6.99, 1.47], [3.47, 11.35, 7.35], [4.4, 9.81, 1.87], [10.83, 3.79, 2.12], [2.82, 3.72, 11.0], [11.36, 10.23, 1.8], [5.3, 2.43, 10.67], [7.94, 1.45, 10.25], [9.31, 7.45, 11.87], [7.55, 11.69, 5.13], [5.9, 0.14, 8.05], [1.5, 5.1, 8.82], [10.75, 6.57, 4.07], [4.16, 8.99, 5.27], [5.0, 0.98, 4.9], [6.08, 3.47, 6.16], [9.05, 4.55, 5.31], [3.66, 6.75, 3.43], [11.7, 8.24, 8.67], [6.05, 12.03, 11.79], [5.13, 6.66, 1.02], [2.06, 8.05, 7.58], [2.28, 7.58, 0.67], [3.95, 1.44, 1.3]]}}, "density": {"method": "The volume that VASP's r²SCAN gave after the learned potential's quench.", "known_error": "Against 31 measured amorphous metals it was 3% high on average, and its root-mean-square error in a change was 9%.", "g_per_cm3": 6.11}, "resistivity": {"method": "Calculated by the Kubo–Greenwood formula, in r²SCAN without spin, by our plane-wave PAW DFT code, at 500 eV on a shifted 3×3×3 mesh. The formula's delta function is broadened to a half-width of 0.1 eV at 1/e of its height. The conductivity is averaged over the axes. The structure is VASP's relaxed one, with no thermal motion, so the temperature enters only by the Fermi function. Spin–orbit coupling, localisation beyond the cell, and a real sample's impurities, voids and surfaces are left out.", "known_error": "It narrowly missed our bar on 93 measured amorphous metals with under 40% of Mn, Fe and Co. It was about 10% low on average, and the root-mean-square error of the logarithm was 26% (32% among films), against 53% for one constant. By a split made afterwards, the 71 that are based on transition metals give 21% against 28%, with 83% of clearly different pairs in the right order, where our bar is 85%. All ten that measure over 300 µΩ cm came out at 0.4 to 0.7 of that. Only one of the 93 held nitrogen, and none was a boride or phosphide of an early transition metal.", "at_300_k_microohm_cm": 198.0, "at_other_broadenings_microohm_cm": {"0.05 eV": 200.0, "0.2 eV": 188.0, "0.4 eV": 173.0}, "notes_on_the_results": {"cautions": ["Among the checked alloys that were calculated at 100 to 200 µΩ cm, one constant did as well as this method (22%), so a small difference from another such alloy may not be real."]}}, "density_of_states": {"method": "Our sums over the same levels, in r²SCAN without spin, by our plane-wave PAW DFT code, each broadened by exp(−x²/s²) with s = 0.15 eV, and counting both spins.", "known_error": "It wasn't checked against measurements. A measured Sommerfeld coefficient is larger than the bare one, by the electrons' coupling to vibrations and spins.", "at_the_fermi_level_per_ev_and_atom": 0.83}, "run_times": ["r²SCAN ground state and Kubo–Greenwood sums in our DFT code (97 atoms): 225 s on 16 vCPUs (AMD EPYC)."]}